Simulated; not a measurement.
{"material": "amorphous SiO₂/largely crystalline HfO₂ with an oxide layer of 50% Mg and 50% Sr, at 10.9×10¹⁴ cations/cm²", "family": "thinner and thicker dipole layers between amorphous silica and largely crystalline hafnia", "design": {"dopant": "Mg", "codopant": "Sr", "share": 50, "cations": 12}, "added_cations_1e14_per_cm2": {"Mg": 5.44, "Sr": 5.44}, "method": "Learned potentials made this structure. NEP89 quenched the two films, and PET-MAD relaxed them, and then, with every mass set to 25 u, melted the middle of the stack at 5000 K, held it at 3200 K for 4.5 ps, cooled it to 1400 K in 9 ps and then to 100 K, and relaxed it. r²SCAN at 500 eV (PAW, Γ point, dipole correction) then relaxed it for up to 12 steps, towards 0.12 eV/Å. Atoms tagged 0 stayed where the potentials put them, and those tagged 2 moved as one body. The undoped stacks' and crystalline oxides' values were calculated beforehand in the DFT code, with the same PAW files. A threshold shift is the vacuum step of a blank, which is the same stack with a layer of HfO₂, less this stack's. The blank's layer has as many cations as this one. What HSE06 adds to the blank is taken from a blank with eight. No cell was tested for whether bonds still join the silica to the hafnia.", "check_against_measurements": "At this dose the method failed its check. With La, Al and Y, mean shifts from the blank were 0.37 V off, where predicting no shift gives 0.29, though the three came out in the measured order. From the stack with no layer, which wasn't the check's zero, they were 0.20 V off. The measured values were interpolated or scaled from other doses, and the other elements and quantities are unchecked at this one. Measured with Mg alone, in other stacks: −0.2 V (Ritzenthaler et al., ICICDT 2015) and −0.5 V (Sato et al., VLSI Symposium 2008), both at unknown doses. Measured with Sr alone, in other stacks: the most negative of five caps of unknown dose (Kirsch et al., Applied Physics Letters, 2008), whose shifts were 0.25 to 0.6 V in size (Sivasubramani et al., VLSI Symposium 2007).", "limits": "There is no silicon channel, gate metal or fixed charge, and the layer was put at the interface by hand. The potentials have no explicit long-range electrostatics. PET-MAD's energies favour large dipoles more than r²SCAN's do, so it probably exaggerates differences between layers. The slab's free faces can set its gap. The melt's height is fixed by an assumed volume for each oxide, which the added thickness mostly repeats.", "note": "This is one small glass. Its step scatters from glass to glass by 0.6 to 1.2 V, depending on the layer, so only the mean of many is a prediction. A state's shares are as the DFT code divides it among the atoms, and another division would give other shares.", "zero_of_the_shifts": "The blank only adds HfO₂ to HfO₂, which should shift nothing, yet its vacuum step lies 0.41 ± 0.05 V from that of the stack with no layer, for an unknown cause. So the zero of these shifts is unsure by about that much, and those from the blank were mostly more negative than the measured ones.", "threshold_shift_of_all_cells_V": {"mean": -1.234, "standard_error": 0.091, "cells": 128, "mean_from_the_stack_with_no_layer": -0.824}, "r2SCAN": {"vacuum_step_hafnia_less_silica_eV": -1.501, "slab_gap_eV": 3.098, "highest_filled_state_shares": {"Si": 0.01, "O": 0.92, "Hf": 0.0, "Mg": 0.03, "Sr": 0.05}, "lowest_empty_state_shares": {"Si": 0.0, "O": 0.4, "Hf": 0.6, "Mg": 0.0, "Sr": 0.0}, "threshold_shift_V": -0.261, "largest_force_left_eV_per_angstrom": 0.092, "dopants": {"Mg": {"effective_coordination_number": 4.68, "oxygen_bond_angstrom": 2.062, "share_of_its_oxygens_on_Si": 0.67, "share_of_its_oxygens_on_Hf": 0.38}, "Sr": {"effective_coordination_number": 5.04, "oxygen_bond_angstrom": 2.512, "share_of_its_oxygens_on_Si": 0.69, "share_of_its_oxygens_on_Hf": 0.27}}, "Si_O_Si_bridges": 40, "oxygens_on_one_Si": 17, "O_O_bonds": 0}, "structure_from_the_learned_potentials": {"cell_angstrom": [10.5, 10.5, 29.0], "elements": "Si O O Si O O O O O O O O O O Si O O O O Si O Si O Si O O O Si O O Si O Si Si O O O O O Si O O Si Si Si Si Si O O O O O O Si Si O O O Si Si Si Si O O O O O O Si Si O O O O Hf O O Hf Hf O O Hf O O O O O Hf Hf O O Hf Hf O O Hf O O O O O Hf O O O Hf Hf Hf O O Hf O O O Hf O O O O O O O O Hf O Hf Hf Hf Hf O O O O O O O O Hf Hf Hf Hf O O O Mg Sr O Sr O O O Mg O Mg Mg Sr O O O O O Sr Sr O Sr O Mg Mg", "tags": "100111110011010010000000101011011001100100010100000110010011110011111001221221222221111112221121211121212221121212221122112211212111221212221111111111111111111111111111", "positions_angstrom": [[5.634, 5.204, 9.775], [6.033, 1.217, 6.215], [3.886, 8.082, 8.531], [2.763, 6.126, 16.042], [3.088, 10.47, 11.83], [2.86, 7.193, 11.861], [1.057, 2.274, 15.0], [6.582, 6.059, 10.725], [4.447, 2.524, 7.941], [1.002, 2.716, 5.178], [6.527, 1.723, 17.715], [7.704, 3.619, 11.83], [8.086, 0.843, 7.901], [0.218, 6.607, 11.623], [3.244, 1.565, 8.471], [6.092, 9.52, 7.747], [10.411, 3.757, 12.048], [9.304, 9.105, 7.95], [6.905, 5.936, 5.943], [1.547, 9.244, 5.782], [5.449, 5.414, 8.194], [9.769, 4.477, 8.411], [0.288, 3.91, 7.31], [2.596, 6.413, 5.905], [7.719, 9.618, 10.032], [10.462, 9.365, 5.503], [10.024, 0.328, 9.816], [6.982, 0.121, 6.917], [3.324, 2.434, 12.8], [6.135, 3.655, 9.73], [2.14, 1.703, 5.793], [8.825, 3.406, 9.257], [3.448, 5.644, 11.758], [4.805, 9.402, 8.718], [7.857, 9.764, 5.849], [7.472, 1.464, 10.402], [2.07, 4.75, 11.706], [8.753, 5.523, 7.72], [1.642, 5.239, 5.307], [3.738, 1.457, 11.578], [5.622, 3.816, 6.042], [9.032, 7.354, 5.886], [8.516, 5.862, 6.156], [10.203, 1.612, 15.663], [4.952, 2.414, 6.391], [1.717, 10.372, 12.716], [9.152, 8.893, 6.314], [4.192, 6.049, 5.885], [2.104, 0.169, 5.241], [2.278, 7.878, 5.2], [9.487, 4.816, 5.295], [2.981, 1.909, 10.051], [0.942, 9.02, 12.159], [5.515, 5.344, 6.558], [2.284, 7.912, 8.282], [5.306, 9.616, 10.233], [2.138, 6.531, 7.46], [2.01, 1.713, 7.429], [8.796, 10.279, 8.996], [1.417, 7.735, 11.317], [0.502, 5.025, 11.283], [7.5, 3.097, 10.336], [3.814, 0.082, 8.309], [1.738, 9.137, 7.385], [0.278, 4.93, 9.642], [2.148, 10.225, 14.262], [4.099, 5.334, 10.324], [5.302, 1.314, 11.397], [6.493, 0.124, 10.931], [0.465, 4.179, 5.72], [3.65, 2.209, 5.443], [4.4, 5.342, 12.991], [7.321, 10.037, 23.756], [2.073, 3.026, 23.773], [7.377, 8.086, 19.501], [2.073, 10.03, 23.761], [4.516, 6.523, 23.822], [2.389, 8.246, 19.605], [5.946, 3.026, 22.282], [9.76, 3.03, 23.819], [7.32, 3.033, 23.749], [0.7, 10.031, 22.289], [9.762, 6.533, 23.813], [4.371, 5.83, 16.363], [0.018, 0.098, 16.296], [8.56, 3.174, 19.777], [3.696, 4.31, 18.721], [4.951, 3.051, 17.751], [7.32, 4.746, 19.722], [2.073, 6.533, 23.772], [4.517, 3.021, 23.817], [0.702, 3.032, 22.298], [2.045, 4.962, 19.621], [9.064, 8.572, 18.5], [10.086, 4.781, 22.004], [4.584, 9.992, 17.655], [2.109, 8.278, 21.809], [0.962, 9.959, 20.12], [6.517, 9.99, 19.878], [4.104, 1.499, 18.689], [7.357, 8.28, 21.804], [10.257, 6.723, 18.166], [10.084, 8.282, 21.998], [2.642, 7.538, 15.296], [2.112, 4.783, 21.816], [8.615, 8.281, 23.386], [3.365, 1.273, 23.394], [7.219, 1.403, 19.567], [0.876, 6.673, 20.083], [7.359, 4.788, 21.8], [2.496, 1.057, 19.783], [4.516, 10.023, 23.82], [9.722, 6.004, 16.445], [9.762, 10.031, 23.812], [8.612, 1.281, 23.383], [7.356, 1.282, 21.798], [3.806, 8.141, 18.041], [6.106, 6.463, 20.165], [10.085, 1.284, 21.999], [4.829, 1.274, 21.998], [3.533, 9.866, 19.881], [6.848, 6.83, 13.66], [4.834, 4.777, 22.007], [3.365, 8.273, 23.395], [6.049, 3.035, 20.152], [4.774, 6.364, 18.378], [8.612, 4.781, 23.386], [10.431, 10.079, 18.271], [5.947, 10.027, 22.287], [1.278, 3.022, 20.202], [9.063, 0.886, 18.95], [1.067, 8.412, 17.896], [2.109, 1.286, 21.81], [4.833, 8.275, 22.004], [6.257, 4.756, 17.999], [7.322, 6.532, 23.765], [2.879, 10.422, 16.882], [0.703, 6.532, 22.295], [5.952, 6.527, 22.292], [3.368, 4.774, 23.4], [10.23, 2.721, 18.798], [6.265, 3.964, 14.577], [5.414, 9.931, 15.915], [6.329, 7.674, 17.914], [1.769, 9.143, 15.914], [0.575, 2.214, 10.025], [9.929, 2.808, 16.8], [8.912, 1.42, 12.429], [1.931, 6.001, 17.478], [6.978, 10.133, 12.422], [0.823, 1.174, 12.379], [4.296, 4.145, 14.625], [3.414, 6.523, 19.934], [6.492, 4.996, 12.821], [0.555, 4.494, 16.305], [7.273, 5.813, 15.789], [1.506, 7.894, 9.706], [8.902, 1.513, 14.757], [1.134, 1.311, 18.356], [2.233, 4.833, 15.174], [8.585, 6.259, 19.327], [6.498, 1.538, 15.018], [4.86, 8.251, 14.06], [0.275, 4.634, 18.516], [7.9, 7.794, 11.718], [4.187, 2.596, 15.978], [1.449, 2.975, 13.16], [2.753, 1.285, 15.459]]}, "structure_after_r2SCAN": {"cell_angstrom": [10.5, 10.5, 29.0], "elements": "Si O O Si O O O O O O O O O O Si O O O O Si O Si O Si O O O Si O O Si O Si Si O O O O O Si O O Si Si Si Si Si O O O O O O Si Si O O O Si Si Si Si O O O O O O Si Si O O O O Hf O O Hf Hf O O Hf O O O O O Hf Hf O O Hf Hf O O Hf O O O O O Hf O O O Hf Hf Hf O O Hf O O O Hf O O O O O O O O Hf O Hf Hf Hf Hf O O O O O O O O Hf Hf Hf Hf O O O Mg Sr O Sr O O O Mg O Mg Mg Sr O O O O O Sr Sr O Sr O Mg Mg", "tags": "100111110011010010000000101011011001100100010100000110010011110011111001221221222221111112221121211121212221121212221122112211212111221212221111111111111111111111111111", "positions_angstrom": [[5.59, 5.136, 9.75], [6.033, 1.217, 6.215], [3.886, 8.082, 8.531], [2.58, 5.672, 15.626], [3.103, 10.448, 11.774], [2.84, 7.125, 11.781], [0.805, 2.024, 14.951], [6.51, 5.977, 10.732], [4.447, 2.524, 7.941], [1.002, 2.716, 5.178], [6.372, 1.1, 17.31], [7.777, 3.542, 11.682], [8.086, 0.843, 7.901], [0.188, 6.579, 11.63], [3.244, 1.565, 8.471], [6.092, 9.52, 7.747], [10.376, 3.733, 12.1], [9.304, 9.105, 7.95], [6.905, 5.936, 5.943], [1.547, 9.244, 5.782], [5.449, 5.414, 8.194], [9.769, 4.477, 8.411], [0.288, 3.91, 7.31], [2.596, 6.413, 5.905], [7.746, 9.563, 10.027], [10.462, 9.365, 5.503], [9.997, 0.386, 9.81], [6.982, 0.121, 6.917], [3.341, 2.457, 12.739], [6.1, 3.593, 9.681], [2.14, 1.703, 5.793], [8.811, 3.347, 9.156], [3.395, 5.565, 11.659], [4.805, 9.402, 8.718], [7.857, 9.764, 5.849], [7.389, 1.401, 10.282], [2.022, 4.688, 11.618], [8.753, 5.523, 7.72], [1.642, 5.239, 5.307], [3.754, 1.434, 11.557], [5.622, 3.816, 6.042], [9.032, 7.354, 5.886], [8.516, 5.862, 6.156], [9.929, 1.191, 15.406], [4.952, 2.414, 6.391], [1.718, 10.33, 12.623], [9.152, 8.893, 6.314], [4.192, 6.049, 5.885], [2.104, 0.169, 5.241], [2.278, 7.878, 5.2], [9.487, 4.816, 5.295], [3.015, 1.905, 10.049], [0.921, 9.006, 12.045], [5.515, 5.344, 6.558], [2.284, 7.912, 8.282], [5.308, 9.597, 10.227], [2.138, 6.531, 7.46], [2.01, 1.713, 7.429], [8.79, 10.275, 8.992], [1.388, 7.682, 11.275], [0.445, 4.989, 11.314], [7.494, 3.028, 10.209], [3.814, 0.082, 8.309], [1.738, 9.137, 7.385], [0.217, 4.907, 9.672], [2.084, 10.065, 14.164], [4.038, 5.233, 10.233], [5.327, 1.256, 11.491], [6.502, 0.069, 10.907], [0.465, 4.179, 5.72], [3.65, 2.209, 5.443], [4.356, 5.249, 12.883], [7.215, 9.528, 23.285], [1.967, 2.517, 23.302], [7.282, 7.545, 18.99], [1.967, 9.522, 23.29], [4.41, 6.014, 23.352], [2.33, 7.769, 19.158], [5.839, 2.517, 21.811], [9.654, 2.521, 23.348], [7.214, 2.525, 23.279], [0.594, 9.523, 21.819], [9.656, 6.024, 23.342], [4.206, 5.42, 15.886], [-0.164, -0.333, 15.921], [8.434, 2.669, 19.42], [3.637, 3.864, 18.265], [4.914, 2.565, 17.376], [7.221, 4.251, 19.269], [1.967, 6.024, 23.301], [4.41, 2.512, 23.346], [0.596, 2.524, 21.828], [1.979, 4.465, 19.164], [8.973, 8.044, 18.036], [9.98, 4.272, 21.533], [4.597, 9.599, 17.408], [2.003, 7.77, 21.339], [0.853, 9.467, 19.654], [6.35, 9.451, 19.334], [4.016, 1.088, 18.385], [7.251, 7.772, 21.334], [10.217, 6.233, 17.717], [9.978, 7.773, 21.527], [2.423, 7.096, 14.913], [2.006, 4.275, 21.346], [8.509, 7.772, 22.916], [3.259, 0.765, 22.924], [7.117, 0.879, 19.139], [0.784, 6.162, 19.626], [7.253, 4.28, 21.33], [2.355, 0.55, 19.291], [4.41, 9.515, 23.349], [9.73, 5.519, 15.996], [9.656, 9.522, 23.342], [8.506, 0.772, 22.913], [7.25, 0.773, 21.327], [3.821, 7.703, 17.678], [6.01, 5.957, 19.692], [9.978, 0.776, 21.529], [4.723, 0.766, 21.527], [3.432, 9.389, 19.552], [6.894, 6.538, 13.558], [4.728, 4.268, 21.536], [3.259, 7.764, 22.924], [5.942, 2.546, 19.673], [4.647, 5.862, 17.911], [8.506, 4.272, 22.916], [10.291, 9.579, 17.854], [5.841, 9.518, 21.816], [1.202, 2.52, 19.76], [8.958, 0.353, 18.631], [0.982, 7.95, 17.457], [2.003, 0.777, 21.339], [4.727, 7.766, 21.534], [6.171, 4.252, 17.543], [7.216, 6.024, 23.295], [2.765, 9.982, 16.807], [0.597, 6.023, 21.824], [5.845, 6.018, 21.821], [3.262, 4.266, 22.929], [10.086, 2.245, 18.439], [6.196, 3.559, 14.247], [5.242, 9.495, 15.618], [6.299, 7.086, 17.399], [1.752, 8.743, 15.625], [0.628, 2.257, 9.961], [9.478, 2.314, 16.542], [8.989, 1.348, 12.186], [1.906, 5.591, 17.138], [7.014, 10.081, 12.381], [0.893, 1.177, 12.304], [4.253, 3.698, 14.237], [3.329, 6.035, 19.509], [6.492, 4.789, 12.632], [0.353, 3.884, 15.895], [7.333, 5.303, 15.517], [1.46, 7.855, 9.67], [8.709, 1.058, 14.423], [0.959, 0.878, 17.88], [2.02, 4.39, 14.763], [8.504, 5.717, 18.823], [6.273, 1.016, 14.439], [4.798, 7.636, 14.049], [0.241, 4.1, 18.018], [7.88, 7.71, 11.741], [4.026, 2.193, 15.67], [1.458, 2.988, 13.214], [2.48, 0.97, 15.522]]}, "run_times": ["melt and quench of 2 cells with the learned potential PET-MAD, 64 runs (168 atoms): 3,238 to 5,884 s each on 4 vCPUs (AMD EPYC, Intel Xeon).", "r²SCAN relaxation, 128 runs (168 atoms): 125 to 979 s each on 16 vCPUs (AMD EPYC, Intel Xeon).", "HSE06 single point, 4 runs (168 atoms): 448 to 914 s each on 16 vCPUs (AMD EPYC, Intel Xeon)."]}